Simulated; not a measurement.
{"formula": "Ta2CuZn3", "space_group": "P6_3/mmc", "property": "magnetic moments under pressure", "method": {"name": "r²SCAN, from cells of slightly less and more volume with the shape and atoms relaxed, at 0 K", "program": "dft", "known_error": "In our tests of r²SCAN on three strongly magnetic metals, the net moment's fall with pressure was within 12% of the measured one in two of them, but three times too small in YFe₂, and in 29 crystals whose d ln m/d ln V was 1 or more, another meta-GGA found no magnetic order in half, and typically differed by a factor of two in the rest."}, "notes": ["The values leave out spin–orbit coupling."], "caution": "The crystal's structure or ground state is in some doubt; see the notes after the results.", "structure": {"cell": {"a": 4.991, "c": 7.94}, "sites": [["Ta", "4f", "1/3", "2/3", 0.0665], ["Cu", "2a", 0, 0, 0], ["Zn", "6h", 0.8298, 0.6596, 0.25]], "relaxed_in": "r²SCAN", "starting_structure": "a calculated one from the Alexandria database"}, "values": {"log_moment_slope_with_log_volume": 0.47, "hydrostatic_bulk_modulus_GPa": 174}, "ground_state": {"method": "r²SCAN", "program": "dft", "energy_above_hull_meV_per_atom": 40, "magnetic_order": "ferromagnetic", "kind_of_order_is_decided_in_this_method": false}, "notes_on_the_results": {"notes": ["With 2% less and more volume (steps of 0.02 in ln V), and the shape and atoms relaxed, in the same magnetic order, the pressure changes by +3.63 and −3.32 GPa, which is a bulk modulus of 174 GPa. Each 1% of volume changes a by 0.34% and c by 0.31%.", "The integral of the spin density's size, which is 0.09 μB per atom, changes by −1.07% when squeezed and by +0.79% when stretched, so d ln m/d ln V is 0.47. The net moment changes by −0.003 and +0.002 μB per formula unit.", "The remaining notes are on the crystal's structure and ground state.", "The magnetic order is undecided, since the lowest states are too close to rank with confidence. DFT often gives a metal weak moments that the real one lacks, so this one's may not be real."]}, "run_times": {"this_property": ["r²SCAN relaxation in a fixed cell, 5 runs (12 atoms, 700 k-points, spin-polarised): from 16 s (2 steps) to 29 s (3 steps) on 16 vCPUs, summing to 1.8 min."]}}